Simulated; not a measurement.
{"formula": "NaCdMnCl5", "space_group": "C2/c", "property": "electric field gradients and quadrupole couplings", "method": {"name": "r²SCAN+U+rVV10 (U = 1.7 eV on Mn)", "program": "dft", "known_error": "In our tests on 74 crystals, none a known magnet or with a U, 83 quadrupole couplings lay typically 10% from the measured ones, but small ones can be far off, and in four salts with nearly degenerate d orbitals Fe's Mössbauer splittings were mostly 1.6 to 3 times too large."}, "notes": ["The gradients are for atoms at rest. Vzz is the tensor's principal value of largest size. A coupling is the size of eQVzz/h, for the isotope's tabulated quadrupole moment Q (Stone, IAEA, INDC(NDS)-0833, 2021). A site's number counts its element's sites in the structure's order.", "The gradients are those of the magnetic state, whose order, uneven filling of the orbitals or slight distortion can give a site a gradient or an asymmetry that the structure's symmetry forbids. Where it makes a site's atoms differ, the largest is given. An NQR line leaves out the hyperfine field of that order, which would split it.", "The remaining notes are on the crystal's structure and ground state.", "In our tests on five chlorides and bromides, the gap in r²SCAN with a U was up to 1.5 eV too narrow.", "r²SCAN+U+rVV10 can choose the wrong magnetic order, or give one to a crystal that really has none."], "caution": "Some of these results are doubtful; see the notes after them.", "structure": {"cell": {"a": 8.357, "b": 11.44, "c": 9.212, "beta": 112.01}, "sites": [["Na", "4e", 0, 0.3511, 0.25], ["Cd", "4a", 0, 0, 0], ["Mn", "4e", 0, 0.6846, 0.25], ["Cl", "4e", 0, 0.0995, 0.25], ["Cl", "8f", 0.1487, 0.1957, 0.6346], ["Cl", "8f", 0.1739, 0.4398, 0.9531]], "relaxed_in": "r²SCAN+U+rVV10 (U = 1.7 eV on Mn)", "starting_structure": "a calculated one from the Alexandria database"}, "values": {"sites": {"Na": {"Vzz_1e21_V_per_m2": 0.99, "asymmetry": 0.59, "isotope": "23Na", "quadrupole_coupling_size_MHz": 2.48, "highest_NQR_line_MHz": 1.31}, "Cd": {"Vzz_1e21_V_per_m2": -5.31, "asymmetry": 0.75}, "Mn": {"Vzz_1e21_V_per_m2": 1.6, "asymmetry": 0.04, "isotope": "55Mn", "quadrupole_coupling_size_MHz": 12.8, "highest_NQR_line_MHz": 3.83}, "Cl1": {"Vzz_1e21_V_per_m2": 10.1, "asymmetry": 0.94, "Vzz_axis": "at 27° to its shortest bond (to Cd)", "isotope": "35Cl", "quadrupole_coupling_size_MHz": 20.0, "highest_NQR_line_MHz": 11.4}, "Cl2": {"Vzz_1e21_V_per_m2": -6.76, "asymmetry": 0.97, "isotope": "35Cl", "quadrupole_coupling_size_MHz": 13.4, "highest_NQR_line_MHz": 7.66}, "Cl3": {"Vzz_1e21_V_per_m2": 6.79, "asymmetry": 0.4, "Vzz_axis": "at 25° to its shortest bond (to Mn)", "isotope": "35Cl", "quadrupole_coupling_size_MHz": 13.4, "highest_NQR_line_MHz": 6.88}}}, "ground_state": {"method": "r²SCAN+U+rVV10", "program": "dft", "energy_above_hull_meV_per_atom": 69, "magnetic_order": "antiferromagnetic"}, "notes_on_the_results": {"notes": ["By Löwdin's projections, Cl1's p orbital along the axis of Vzz holds 1.82 electrons, and the two across it 1.94 each on average; Cl2's p orbital along the axis of Vzz holds 1.96 electrons, and the two across it 1.86 each on average; Cl3's p orbital along the axis of Vzz holds 1.83 electrons, and the two across it 1.93 each on average. These counts move charge from anions to cations, so they compare only between sites with like neighbours, and to about 0.03 electron. In our tests an imbalance of under 0.2 electron followed the gradient poorly.", "Where the asymmetry is near 1, Vzz's sign and axis say little."]}, "run_times": {"this_property": ["r²SCAN+U+rVV10 single point with electric field gradients (32 atoms, 48 k-points, spin-polarised): 68 s on 16 vCPUs (Intel Xeon).", "r²SCAN+U+rVV10 single point (32 atoms, 48 k-points, spin-polarised): 2.7 min on 16 vCPUs (Intel Xeon).", "Together these used 61 vCPU-minutes."]}}